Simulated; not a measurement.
{"formula": "FeGe", "space_group": "P2_13", "property": "relaxed structure and ground state", "method": {"name": "optB86b-vdW", "program": "VASP 6.6.1", "in_general": "The crystal is relaxed with density functional theory in VASP, a plane-wave PAW code, using optB86b-vdW, a nonlocal van der Waals functional, with spin. DFT starts from a learned potential's guess (PET-MAD or PET-OMat) where that lies near the starting structure, and from the starting structure too where the guess goes far. A few collinear magnetic orders are tried wherever a moment survives, and the relaxation keeps the starting symmetry unless such an order lowers it. All this is at 0 K, for perfectly ordered crystals, without zero-point energy, spin–orbit coupling or a Hubbard U. VASP gives the energies, forces and stresses, and our own optimiser moves the atoms and the cell, with the stress corrected for the finite cutoff.", "caveats": ["This functional's exchange is a GGA's, which makes a magnetic insulator's gap far too narrow, or closes it. In our test rev-vdW-DF2 gave NiCl₂ 1.0 eV, where HSE06 gave 4.2."]}, "notes": ["This functional's exchange is a GGA's, which makes a magnetic insulator's gap far too narrow, or closes it. In our test rev-vdW-DF2 gave NiCl₂ 1.0 eV, where HSE06 gave 4.2."], "values": {"volume_Å3_per_atom": 12.4, "density_g_per_cm3": 8.6, "band_gap_eV": 0.0, "magnetic_order": "ferromagnetic", "net_spin_moment_μB_per_formula_unit": 1.03, "largest_atomic_spin_moment_μB": 1.13}, "structure": {"cell": {"a": 4.629}, "sites": [["Fe", "4a", 0.1146, 0.1146, 0.1146], ["Ge", "4a", 0.4084, 0.4084, 0.4084]], "relaxed_in": "optB86b-vdW", "starting_structure": "a measured one from the Crystallography Open Database", "before_relaxation": {"space_group": "P2_13", "cell": {"a": 4.689}, "sites": [["Fe", "4a", 0.115, 0.115, 0.115], ["Ge", "4a", 0.408, 0.408, 0.408]]}}, "measured": ["Measured at an unlisted temperature: a = 4.689 Å (Lebech et al., Journal of Physics: Condensed Matter 1, 6105, 1989; COD 1524803). The relaxed volume is 3.8% smaller. In the measured cell, the relaxed fractional coordinates put every atom within 0.01 Å of its measured place."], "notes_on_the_results": {"notes": ["Relaxed FeGe: space group P2_13, 8 atoms in the primitive cell, 12.40 Å³ per atom, 8.60 g/cm³", "Neighbours: Fe has 7 Ge (1 at 2.36, 3 at 2.41 and 3 at 2.60 Å) and 6 Fe at 2.84 Å. Ge has 7 Fe (1 at 2.36, 3 at 2.41 and 3 at 2.60 Å). The shortest Ge–Ge distance is 2.87 Å.", "Elemental Fe couldn't be calculated in optB86b-vdW, so there is no formation energy.", "Magnetism: ferromagnetic, with a net moment of 1.03 μB per formula unit (μ₀M = 0.485 T). The moments within atomic spheres, whose radii are about 0.4 of each atom's shortest bond and so grow with it, are Fe 1.13, Ge −0.05 μB.", "This is the lowest state found from 14 collinear starts. On the structure relaxed from parallel spins, rougher runs with fewer k-points give the states these energies in meV per Fe, by the share of Fe–Fe pairs that are opposed: parallel, 0; 1/3 at 2.84 Å and 1/3 at 4.43 Å, +27; 1/3 at 2.84 Å and 2/3 at 4.43 Å, +30; 2/3 at 2.84 Å and 2/3 at 4.43 Å (0.4 μB on Fe), +39. With each relaxed and with the full k-points, the best other state lies 20 meV per Fe higher. The list leaves out the state without moments, which lies at +40.", "Band gap (optB86b-vdW): none, so it is a metal. The density of states at the Fermi level, averaged over about 0.1 eV, is 0.80 per eV per atom. Its spin polarisation is 83%, in favour of the minority spin."]}, "run_times": {"this_calculation": ["VASP, optB86b-vdW single point, 9 runs (8 atoms): from 40 s (54 k-points, spin-polarised, light settings) to 4.2 min (250 k-points, spin-polarised, light settings) on 16 vCPUs (Intel Xeon), summing to 14 min.", "VASP, optB86b-vdW single point, 11 runs (16 atoms, spin-polarised): from 4.0 min to 12 min (both of those: 128 k-points, light settings) on 32 vCPUs, summing to 83 min.", "The learned potential PET-OMat, finite-difference Hessian to precondition DFT's relaxation, 8 runs: from 7 s to 9 s (both of those: 8 atoms) on 4 vCPUs (Intel Xeon), summing to 65 s.", "VASP, optB86b-vdW relaxation, 6 runs (8 atoms, spin-polarised): from 7.9 min (96 k-points, 3 steps) to 17 min (432 k-points, 3 steps) on 16 vCPUs, summing to 77 min.", "VASP, optB86b-vdW relaxation, 2 runs (16 atoms, 100 k-points, spin-polarised, 4 steps): 17 to 25 min each on 32 vCPUs (Intel Xeon).", "VASP, optB86b-vdW single point with band energies (8 atoms, 432 k-points, bands at 69 k-points, spin-polarised): 9.1 min on 16 vCPUs (AMD EPYC).", "Together these used 93 vCPU-hours."]}}